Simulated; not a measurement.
{"material": "amorphous SiO₂/largely crystalline HfO₂ with an oxide layer of La, at 10.9×10¹⁴ cations/cm²", "family": "thinner and thicker dipole layers between amorphous silica and largely crystalline hafnia", "design": {"dopant": "La", "codopant": null, "share": 50, "cations": 12}, "added_cations_1e14_per_cm2": {"La": 10.88}, "method": "Learned potentials made this structure. NEP89 quenched the two films, and PET-MAD relaxed them, and then, with every mass set to 25 u, melted the middle of the stack at 5000 K, held it at 3200 K for 4.5 ps, cooled it to 1400 K in 9 ps and then to 100 K, and relaxed it. r²SCAN at 500 eV (PAW, Γ point, dipole correction) then relaxed it for up to 12 steps, towards 0.12 eV/Å. Atoms tagged 0 stayed where the potentials put them, and those tagged 2 moved as one body. The undoped stacks' and crystalline oxides' values were calculated beforehand in the DFT code, with the same PAW files. A threshold shift is the vacuum step of a blank, which is the same stack with a layer of HfO₂, less this stack's. The blank's layer has as many cations as this one. What HSE06 adds to the blank is taken from a blank with eight. No cell was tested for whether bonds still join the silica to the hafnia.", "check_against_measurements": "At this dose the method failed its check. With La, Al and Y, mean shifts from the blank were 0.37 V off, where predicting no shift gives 0.29, though the three came out in the measured order. From the stack with no layer, which wasn't the check's zero, they were 0.20 V off. The measured values were interpolated or scaled from other doses, and the other elements and quantities are unchecked at this one. Measured with La alone, in other stacks: −55 mV for each 10¹⁴/cm² (Suarez-Segovia et al., IEEE Electron Device Letters), and −0.35 V from a cap of unknown dose (Sato et al., VLSI Symposium 2008).", "limits": "There is no silicon channel, gate metal or fixed charge, and the layer was put at the interface by hand. The potentials have no explicit long-range electrostatics. PET-MAD's energies favour large dipoles more than r²SCAN's do, so it probably exaggerates differences between layers. The slab's free faces can set its gap. The melt's height is fixed by an assumed volume for each oxide, which the added thickness mostly repeats.", "note": "This is one small glass. Its step scatters from glass to glass by 0.6 to 1.2 V, depending on the layer, so only the mean of many is a prediction. A state's shares are as the DFT code divides it among the atoms, and another division would give other shares.", "zero_of_the_shifts": "The blank only adds HfO₂ to HfO₂, which should shift nothing, yet its vacuum step lies 0.41 ± 0.05 V from that of the stack with no layer, for an unknown cause. So the zero of these shifts is unsure by about that much, and those from the blank were mostly more negative than the measured ones.", "threshold_shift_of_all_cells_V": {"mean": -0.911, "standard_error": 0.063, "cells": 128, "mean_from_the_stack_with_no_layer": -0.501}, "r2SCAN": {"vacuum_step_hafnia_less_silica_eV": -1.625, "slab_gap_eV": 3.996, "highest_filled_state_shares": {"O": 0.9, "Si": 0.0, "Hf": 0.01, "La": 0.09}, "lowest_empty_state_shares": {"O": 0.4, "Si": 0.0, "Hf": 0.6, "La": 0.0}, "threshold_shift_V": -0.185, "largest_force_left_eV_per_angstrom": 1.519, "dopants": {"La": {"effective_coordination_number": 5.43, "oxygen_bond_angstrom": 2.447, "share_of_its_oxygens_on_Si": 0.46, "share_of_its_oxygens_on_Hf": 0.37}}, "Si_O_Si_bridges": 41, "oxygens_on_one_Si": 14, "O_O_bonds": 0}, "structure_from_the_learned_potentials": {"cell_angstrom": [10.5, 10.5, 31.0], "elements": "O Si Si Si O O O Si O O O Si Si O Si O Si Si Si O Si O O Si O O O Si Si O O O O O Si O O Si O O Si O O O O Si O O Si O O O O Si O Si O O O Si Si O O Si O O O O O O O O Hf O O Hf O O O O Hf O O Hf Hf O Hf O O O Hf O Hf O O O O O Hf O Hf O O O Hf O O Hf O O Hf Hf O O Hf O O O O Hf Hf O O O O Hf O Hf O O Hf O O O Hf O O O Hf O Hf O O Hf La La La O La La O O O O La O O La La O O O La O O O La O O O La O La O", "tags": "111000111110010001101110010110011100010110000011001010110000011100100001212122111212211222111112212121112212111121222211221111222212112222221121111111111111111111111111111111", "positions_angstrom": [[3.495, 1.568, 14.792], [4.28, 3.602, 11.647], [6.396, 7.406, 9.28], [1.159, 3.825, 6.066], [6.919, 7.622, 6.082], [6.469, 1.469, 6.304], [10.388, 4.167, 10.027], [9.253, 3.675, 11.059], [1.802, 3.739, 14.935], [7.222, 0.569, 11.021], [4.746, 4.988, 12.278], [8.874, 3.632, 6.392], [10.361, 4.846, 8.567], [6.248, 0.364, 13.283], [3.841, 4.795, 5.87], [1.033, 4.197, 7.653], [7.846, 0.888, 6.981], [8.231, 1.237, 9.975], [4.08, 9.345, 10.233], [4.77, 3.497, 5.471], [8.093, 6.509, 11.769], [9.722, 2.686, 12.25], [9.157, 5.377, 14.823], [8.081, 8.376, 6.966], [1.217, 0.791, 8.303], [8.634, 4.964, 11.796], [1.856, 8.238, 7.484], [7.622, 5.907, 14.707], [0.52, 10.486, 9.514], [8.982, 2.022, 6.685], [10.392, 9.069, 8.936], [4.9, 9.797, 15.635], [5.441, 8.456, 10.008], [9.115, 7.719, 11.973], [2.26, 1.358, 7.2], [3.602, 4.779, 7.469], [3.718, 9.927, 8.694], [10.098, 1.623, 13.431], [2.317, 4.683, 5.278], [9.764, 0.82, 10.133], [5.813, 0.803, 11.797], [7.567, 8.204, 8.525], [1.594, 2.268, 6.052], [10.159, 4.002, 5.44], [4.715, 6.122, 5.548], [6.066, 3.047, 6.354], [2.482, 9.57, 14.338], [3.268, 8.389, 11.256], [0.318, 7.854, 7.959], [0.245, 6.421, 8.733], [1.499, 10.24, 10.723], [8.157, 9.908, 6.425], [1.188, 1.542, 13.668], [4.162, 3.597, 8.412], [8.141, 2.85, 10.212], [3.468, 10.449, 15.286], [7.372, 3.883, 5.83], [3.384, 2.216, 8.013], [7.768, 0.681, 8.566], [3.17, 9.232, 7.317], [5.41, 7.195, 6.558], [4.031, 3.765, 10.026], [7.086, 6.542, 10.474], [2.424, 2.565, 14.009], [5.585, 6.609, 8.073], [2.811, 0.039, 6.424], [4.557, 0.171, 11.054], [9.612, 7.793, 6.839], [8.996, 4.578, 7.714], [4.389, 8.449, 6.626], [5.712, 3.369, 7.926], [7.343, 7.218, 15.613], [4.162, 0.122, 25.294], [7.035, 3.662, 20.006], [5.634, 0.123, 23.909], [2.56, 0.16, 21.585], [2.869, 8.879, 25.666], [8.154, 7.121, 23.714], [2.027, 3.818, 19.73], [6.959, 8.818, 22.064], [9.675, 1.674, 19.168], [8.158, 3.622, 23.715], [9.481, 8.856, 21.638], [4.162, 3.622, 25.296], [6.746, 5.375, 24.2], [5.069, 5.563, 18.443], [0.529, 5.302, 19.723], [5.629, 7.123, 23.906], [0.063, 1.872, 25.717], [0.062, 8.874, 25.719], [5.71, 2.084, 20.422], [5.165, 2.016, 18.47], [8.489, 3.668, 21.524], [3.763, 1.581, 20.739], [6.557, 0.149, 20.207], [2.909, 0.123, 23.708], [5.31, 8.871, 25.722], [4.673, 6.876, 20.942], [9.414, 3.622, 25.297], [1.884, 7.237, 19.819], [1.496, 5.377, 24.194], [1.666, 1.937, 22.122], [9.77, 3.695, 19.697], [9.664, 5.318, 21.645], [1.499, 1.874, 24.193], [0.378, 7.126, 23.904], [1.989, 5.413, 21.928], [6.749, 1.872, 24.202], [0.49, 5.504, 17.746], [1.572, 8.859, 22.02], [5.723, 8.712, 20.385], [8.518, 7.039, 21.572], [5.634, 3.623, 23.909], [7.094, 5.377, 22.032], [1.498, 8.875, 24.192], [0.383, 0.124, 23.903], [0.061, 5.374, 25.719], [5.307, 5.374, 25.722], [0.524, 1.813, 17.703], [2.805, 3.534, 21.533], [9.412, 7.123, 25.296], [8.16, 0.116, 23.716], [8.399, 9.698, 16.22], [9.186, 10.237, 19.605], [5.37, 8.78, 18.442], [8.223, 0.011, 21.534], [2.907, 3.625, 23.712], [9.417, 0.12, 25.295], [8.12, 5.375, 25.67], [8.123, 1.875, 25.671], [0.297, 8.855, 19.889], [2.867, 5.379, 25.665], [0.243, 8.692, 17.904], [7.136, 7.121, 20.004], [6.748, 8.873, 24.199], [2.902, 7.132, 23.71], [0.382, 3.625, 23.904], [2.87, 1.876, 25.665], [4.159, 7.125, 25.294], [5.311, 1.872, 25.722], [2.846, 7.295, 21.57], [1.51, 0.088, 19.864], [8.12, 8.872, 25.672], [5.877, 5.418, 20.27], [9.82, 3.689, 16.602], [7.014, 2.644, 13.909], [4.129, 7.003, 13.124], [10.368, 8.194, 14.787], [1.114, 6.133, 14.946], [6.521, 0.18, 17.183], [3.37, 6.707, 15.569], [5.491, 2.446, 11.867], [4.709, 3.917, 21.081], [8.244, 2.052, 17.942], [2.746, 1.688, 18.355], [6.905, 1.906, 22.093], [8.189, 5.071, 17.478], [1.03, 8.834, 12.415], [3.736, 7.381, 17.559], [3.975, 9.243, 21.213], [6.588, 4.693, 14.981], [9.674, 0.075, 13.246], [8.023, 9.041, 14.001], [7.198, 6.568, 13.19], [2.674, 0.019, 16.767], [9.288, 1.76, 21.275], [6.304, 3.857, 17.268], [9.75, 7.036, 19.819], [9.306, 2.169, 14.745], [6.374, 2.04, 15.837], [0.321, 10.049, 16.001], [3.036, 3.042, 12.56], [8.737, 7.274, 17.553], [1.961, 6.735, 13.032]]}, "structure_after_r2SCAN": {"cell_angstrom": [10.5, 10.5, 31.0], "elements": "O Si Si Si O O O Si O O O Si Si O Si O Si Si Si O Si O O Si O O O Si Si O O O O O Si O O Si O O Si O O O O Si O O Si O O O O Si O Si O O O Si Si O O Si O O O O O O O O Hf O O Hf O O O O Hf O O Hf Hf O Hf O O O Hf O Hf O O O O O Hf O Hf O O O Hf O O Hf O O Hf Hf O O Hf O O O O Hf Hf O O O O Hf O Hf O O Hf O O O Hf O O O Hf O Hf O O Hf La La La O La La O O O O La O O La La O O O La O O O La O O O La O La O", "tags": "111000111110010001101110010110011100010110000011001010110000011100100001212122111212211222111112212121112212111121222211221111222212112222221121111111111111111111111111111111", "positions_angstrom": [[3.604, 1.44, 14.482], [4.219, 3.66, 11.551], [6.385, 7.409, 9.25], [1.159, 3.825, 6.066], [6.919, 7.622, 6.082], [6.469, 1.469, 6.304], [10.373, 4.202, 10.04], [9.208, 3.714, 11.026], [2.625, 3.844, 15.181], [7.226, 0.577, 11.065], [4.706, 5.07, 12.066], [8.874, 3.632, 6.392], [10.361, 4.846, 8.567], [6.276, 0.685, 13.348], [3.841, 4.795, 5.87], [1.033, 4.197, 7.653], [7.846, 0.888, 6.981], [8.223, 1.232, 9.979], [4.087, 9.339, 10.256], [4.77, 3.497, 5.471], [8.089, 6.572, 11.617], [9.703, 2.744, 12.211], [8.362, 5.254, 14.711], [8.081, 8.376, 6.966], [1.217, 0.791, 8.303], [8.551, 4.986, 11.791], [1.856, 8.238, 7.484], [7.091, 6.234, 14.454], [0.518, 10.493, 9.506], [8.982, 2.022, 6.685], [10.392, 9.069, 8.936], [4.502, 9.524, 15.33], [5.449, 8.44, 10.031], [9.194, 7.708, 11.773], [2.26, 1.358, 7.2], [3.602, 4.779, 7.469], [3.718, 9.927, 8.694], [10.034, 1.81, 13.506], [2.317, 4.683, 5.278], [9.755, 0.815, 10.138], [5.81, 0.927, 11.822], [7.567, 8.204, 8.525], [1.594, 2.268, 6.052], [10.159, 4.002, 5.44], [4.715, 6.122, 5.548], [6.066, 3.047, 6.354], [2.034, 9.651, 14.238], [3.242, 8.388, 11.268], [0.318, 7.854, 7.959], [0.245, 6.421, 8.733], [1.503, 10.252, 10.713], [8.157, 9.908, 6.425], [1.084, 2.002, 13.933], [4.162, 3.597, 8.412], [8.115, 2.853, 10.196], [3.2, 10.431, 15.052], [7.372, 3.883, 5.83], [3.384, 2.216, 8.013], [7.768, 0.681, 8.566], [3.17, 9.232, 7.317], [5.41, 7.195, 6.558], [3.903, 3.784, 9.973], [7.143, 6.456, 10.307], [2.588, 2.673, 14.015], [5.585, 6.609, 8.073], [2.811, 0.039, 6.424], [4.608, 0.139, 11.125], [9.612, 7.793, 6.839], [8.996, 4.578, 7.714], [4.389, 8.449, 6.626], [5.712, 3.369, 7.926], [6.949, 7.604, 15.272], [3.809, 0.437, 24.924], [6.712, 3.994, 19.691], [5.282, 0.438, 23.539], [2.232, 0.498, 21.181], [2.517, 9.195, 25.296], [7.802, 7.436, 23.344], [1.616, 4.138, 19.381], [6.55, 9.148, 21.712], [9.614, 1.755, 19.093], [7.805, 3.937, 23.345], [9.104, 9.086, 21.462], [3.81, 3.938, 24.926], [6.394, 5.69, 23.83], [4.337, 6.114, 18.23], [0.059, 5.56, 19.417], [5.277, 7.439, 23.536], [-0.29, 2.187, 25.347], [-0.29, 9.189, 25.349], [5.379, 2.45, 19.934], [4.714, 2.518, 17.999], [8.092, 3.903, 21.17], [3.427, 1.901, 20.326], [6.154, 0.496, 19.866], [2.556, 0.439, 23.338], [4.957, 9.186, 25.352], [4.419, 7.192, 20.715], [9.061, 3.937, 24.927], [1.457, 7.404, 19.529], [1.143, 5.692, 23.824], [1.358, 2.266, 21.76], [9.373, 3.864, 19.353], [9.3, 5.574, 21.237], [1.147, 2.19, 23.823], [0.026, 7.441, 23.534], [1.658, 5.704, 21.621], [6.397, 2.188, 23.832], [-0.325, 5.706, 17.439], [1.257, 9.167, 21.632], [5.389, 9.039, 20.007], [8.112, 7.303, 21.234], [5.281, 3.939, 23.539], [6.725, 5.699, 21.676], [1.146, 9.19, 23.822], [0.03, 0.44, 23.533], [-0.292, 5.689, 25.349], [4.955, 5.689, 25.352], [0.136, 2.084, 17.373], [2.494, 3.872, 21.156], [9.059, 7.438, 24.926], [7.808, 0.432, 23.346], [8.077, 9.991, 15.943], [8.842, 10.411, 19.463], [5.275, 9.189, 18.051], [7.817, 0.312, 21.213], [2.554, 3.94, 23.342], [9.064, 0.436, 24.925], [7.768, 5.69, 25.3], [7.77, 2.19, 25.301], [-0.068, 9.062, 19.76], [2.514, 5.694, 25.295], [-0.062, 9.039, 17.768], [6.783, 7.464, 19.642], [6.395, 9.188, 23.829], [2.55, 7.448, 23.34], [0.029, 3.94, 23.534], [2.518, 2.191, 25.295], [3.806, 7.44, 24.924], [4.958, 2.188, 25.352], [2.55, 7.559, 21.182], [0.985, 0.528, 19.601], [7.768, 9.188, 25.302], [5.573, 5.764, 19.771], [8.435, 3.834, 16.849], [7.024, 3.248, 13.675], [3.959, 6.892, 13.179], [10.043, 7.988, 15.126], [0.881, 5.999, 15.074], [6.281, 0.684, 16.856], [3.178, 6.585, 15.589], [5.461, 2.546, 11.732], [4.363, 4.256, 20.623], [7.902, 1.876, 18.082], [2.336, 2.141, 17.932], [6.539, 2.244, 21.709], [6.879, 5.46, 17.279], [0.917, 8.728, 12.269], [3.438, 8.133, 17.183], [3.502, 9.524, 20.522], [5.731, 5.333, 14.425], [9.8, 0.203, 13.344], [7.816, 9.316, 13.768], [7.083, 6.891, 12.889], [2.497, 0.187, 16.563], [8.993, 2.013, 21.092], [4.791, 4.678, 16.437], [9.348, 7.342, 19.514], [9.053, 2.36, 14.67], [6.482, 2.909, 15.738], [0.057, 10.24, 15.865], [3.001, 3.104, 12.489], [8.43, 7.596, 17.168], [1.73, 6.667, 13.134]]}, "run_times": ["melt and quench of 2 cells with the learned potential PET-MAD, 64 runs (174 atoms): 2,395 to 6,739 s each on 4 vCPUs (AMD EPYC, Intel Xeon).", "r²SCAN relaxation, 128 runs (174 atoms): 139 to 1,175 s each on 16 vCPUs (AMD EPYC, Intel Xeon).", "HSE06 single point, 4 runs (174 atoms): 492 to 1,382 s each on 16 vCPUs (AMD EPYC, Intel Xeon)."]}